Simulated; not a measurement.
{"formula": "Ba3P6O6N8", "space_group": "P-3", "property": "surface energy and band edges", "of": {"face": "(1 0 -1 0)", "termination": "P, with O at 0.21 Å beneath it as cut"}, "method": {"name": "r²SCAN on a slab, with HSE06 for the band edges that are marked so", "program": "dft", "known_error": "In our tests on ten faces, ionisation energies were on average 0.4 eV off in HSE06 and 0.8 in r²SCAN, and up to 1.1 and 1.7 too low (MgO), and seven faces' affinities 0.3 and 0.4 eV off on average, and up to 0.9 and 1.2; the surface energy is untested."}, "notes": ["The band edges are the crystal's own, and leave out the face's states in the gap.", "The cut breaks 8.5 Ba–O (2.79 to 2.95 Å), 4.3 Ba–N (3.02 Å) and 4.3 P–N (1.73 Å) bonds per nm², for the two new faces together.", "The slab is bare and stoichiometric. A learned potential (PET-OMat) chose its cut and starting positions, from which r²SCAN relaxed it, with its middle held. A reconstruction may have been missed.", "The remaining notes are on the crystal's structure and ground state.", "The gap in r²SCAN is typically 20 to 30% too narrow, by our tests."], "caution": "Some of these results are doubtful; see the notes after them.", "structure": {"cell": {"a": 7.419, "c": 6.333}, "sites": [["Ba", "1a", 0, 0, 0], ["Ba", "2d", "1/3", "2/3", 0.1146], ["P", "6g", 0.1763, 0.4002, 0.6027], ["O", "6g", 0.0772, 0.3679, 0.8211], ["N", "2d", "1/3", "2/3", 0.5724], ["N", "6g", 0.0229, 0.3283, 0.4019]], "relaxed_in": "r²SCAN", "starting_structure": "a measured one from the Crystallography Open Database", "slab": {"atoms": 69, "thickness_A": 19.3, "surface_cell": {"a": 6.33, "b": 7.42, "gamma": 90.0}}}, "values": {"surface_energy_J_per_m2": 0.83, "ionisation_energy_eV": 5.14, "electron_affinity_eV": 0.01, "ionisation_energy_hse06_eV": 5.73, "electron_affinity_hse06_eV": -0.29, "gap_at_face_eV": 3.66, "empty_surface_states_below_conduction_bottom_eV": 1.47, "tensile_surface_stress_averaged_over_directions_N_per_m": 0.0, "outer_atoms_move_out_from_slab_middle_A": {"P": -0.36}}, "ground_state": {"method": "r²SCAN", "program": "dft", "energy_above_hull_meV_per_atom": 0, "magnetic_order": "none"}, "notes_on_the_results": {"notes": ["The lowest of the face's empty states lies only 1.48 eV under the vacuum level, and so may reach well outside the face."]}, "run_times": {"this_property": ["The learned potential PET-OMat, first guess at the structure, which DFT may not use (23 atoms): 12 s on 4 vCPUs (AMD EPYC).", "The learned potential PET-OMat, screening and relaxations of candidate slabs, 4 runs: from 1.9 min (at most 128 atoms, 1 face) to 12 min (at most 128 atoms, 14 faces) on 16 vCPUs, summing to 20 min.", "r²SCAN relaxation in a fixed cell, 6 runs (cell with vacuum): from 21 s (46 atoms, 9 k-points, 7 steps) to 1.7 min (138 atoms, 4 k-points, 8 steps) on 16 vCPUs (AMD EPYC), summing to 6.6 min.", "r²SCAN single point, 9 runs: from 13 s (46 atoms, 24 k-points) to 63 s (138 atoms, 9 k-points, cell with vacuum) on 16 vCPUs (AMD EPYC), summing to 4.9 min.", "r²SCAN single point, 3 runs: from 17 s (23 atoms, 48 k-points) to 39 s (46 atoms, 4 k-points, cell with vacuum) on 4 vCPUs (AMD EPYC), summing to 87 s.", "r²SCAN single point with band energies, 3 runs (cell with vacuum): from 66 s (69 atoms, 12 k-points, bands at 20 k-points) to 2.3 min (138 atoms, 6 k-points, bands at 17 k-points) on 16 vCPUs (AMD EPYC), summing to 5.5 min.", "r²SCAN single point with band energies, 2 runs (23 atoms, bands at 1 k-point): 8 s (18 k-points) and 10 s (36 k-points) on 4 vCPUs (AMD EPYC).", "HSE06 single point with band energies (23 atoms, 18 k-points, bands at 2 k-points): 19 s on 16 vCPUs (AMD EPYC).", "HSE06 single point, 2 runs (cell with vacuum): 7.7 min (46 atoms, 4 k-points) and 26 min (92 atoms, 2 k-points) on 16 vCPUs (AMD EPYC).", "HSE06 single point (92 atoms, 4 k-points, cell with vacuum): 48 min on 32 vCPUs (AMD EPYC).", "Together these used 45 vCPU-hours.", "These runs were for 3 cuts of its faces together."]}}